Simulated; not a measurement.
{"formula": "K2CdSn", "space_group": "Cmcm", "property": "Mössbauer parameters", "of": {"nucleus": "119Sn"}, "method": {"name": "r²SCAN", "program": "dft", "known_error": "In our tests its isomer shifts missed 27 measured ones by 0.12 mm/s on average, and its splittings were typically a quarter off, and too large for tin(II)."}, "notes": ["The parameters are for atoms at rest. Velocities are for the γ ray of 23.87 keV. The splitting has the sign of eQVzz, for the excited level's tabulated quadrupole moment Q of −132 mb (Stone, IAEA, INDC(NDS)-0833, 2021).", "The isomer shift is against CaSnO₃ or SnO₂, from the density at the nucleus by a straight line that is fitted to the measured shifts of 27 sites. How well it ranks similar crystals hasn't been tested.", "Spin–orbit coupling is left out, which can move the gradients at and beside Sn. In our tests it moved some heavy elements' by next to nothing, and Bi's in Bi₂Se₃ by over half.", "The remaining notes are on the crystal's structure and ground state.", "The crystal's relaxation began in space group Ama2 with 8 atoms in the primitive cell, and ended within 0.03 Å of the higher symmetry of space group Cmcm."], "caution": "The crystal's structure or ground state is in some doubt; see the notes after the results.", "values": {"sites": {"Sn": {"isomer_shift_mm_per_s": 2.07, "quadrupole_splitting_mm_per_s": 0.45, "Vzz_1e21_V_per_m2": -4.96, "asymmetry": 0.77, "Vzz_axis": "along a"}}}, "structure": {"cell": {"a": 10.928, "b": 8.58, "c": 6.457}, "sites": [["K", "8g", 0.172, 0.3567, 0.25], ["Cd", "4a", 0, 0, 0], ["Sn", "4c", 0, 0.7364, 0.25]], "relaxed_in": "r²SCAN", "starting_structure": "a calculated one from the Materials Project"}, "ground_state": {"method": "r²SCAN", "program": "dft", "energy_above_hull_meV_per_atom": 0, "magnetic_order": "none"}, "notes_on_the_results": {"notes": ["By Löwdin's projections, Sn's valence shell holds 1.73 s and 3.96 p electrons, of which the p orbital along the axis of Vzz holds 1.41 electrons, and the two across it 1.27 each on average. These counts move charge from anions to cations, so they compare only between sites with like neighbours, and to about 0.03 electron. In our tests an imbalance of under 0.2 electron followed the gradient poorly. In a few test crystals an s electron was worth about +3.6 mm/s of shift, and a p electron −0.4.", "The remaining notes are on the crystal's structure and ground state.", "Learned potentials relaxed some other structures of this formula and put them higher, and DFT didn't calculate them, so one may still be lower.", "In r²SCAN, a gap as narrow as this crystal's is often half the real one, or less."]}, "run_times": {"this_property": ["r²SCAN single point with electric field gradients (8 atoms, 144 k-points): 15 s on 4 vCPUs (AMD EPYC).", "r²SCAN single point (8 atoms, 144 k-points): 21 s on 4 vCPUs (AMD EPYC).", "Together these used 2.4 vCPU-minutes."]}}